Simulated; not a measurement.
{"material": "amorphous Al₁O₁.₀₉N₀.₂₇ on monolayer MoSe₂", "family": "amorphous insulators on monolayer channels", "design": {"channel": "MoSe2", "host": "Al", "guest": null, "share": 0.3, "nitrogen": 0.2}, "what": "one periodic stack of amorphous Al₁O₁.₀₉N₀.₂₇ and monolayer MoSe₂, with two interfaces", "formula": "Al64Mo12H8N18O73Se24", "method": "A stack is periodic, with one perfect trigonal prismatic sheet of 12 formula units between the two faces of a film of the insulator. The film was melted and quenched alone by the learned potential PET-MAD, with every mass set to 25 u, and four hydrogens on each face, which extra anions balance (two H₂O in an oxide). Restraints kept it within 21 Å, the anions apart, and each hydrogen on an anion near its face. That potential, with D3's dispersion, laid the sheet on the film and set the stack's height. Then r²SCAN+rVV10 relaxed its atoms for up to about eight steps at Γ, and r²SCAN at one other k-point lined up the sheet and the film's middle by the potentials at their atoms. The insulator's edges are medians over 6 cells of the glass alone, which PET-MAD quenched and r²SCAN relaxed. They are from PBE0 with 1/ε∞ of exact exchange, in one snapshot of PET-MAD's zero-point and 300 K vibrations. The sheet is cut from the 2H crystal, as r²SCAN+rVV10 relaxes that. Its edges are the free sheet's in HSE06, each moved as spin–orbit coupling moves r²SCAN's. The code is our DFT code, but for the crystal, the spin–orbit shifts and the glass's ε∞, which are VASP's.", "check_against_measurements": {"summary": "This method failed its check, against 20 barriers for holes by photoemission on MoS₂ and WS₂ of one or more layers. A change of insulator was 1.31 eV off (root mean square), where 0.5 was allowed and predicting no change gives 1.28. The values were 1.0 eV off, and the worst, one each of TiO₂ and ZnO, 2.5 eV. Three changes of channel on silica were 0.95 eV off, against 0.57. Six conduction edges by internal photoemission were from 0.4 eV too low to 1.4 eV too high. These figures are from before hydrogen was tethered to the anions in the melt. The channel's gap, which the barrier for electrons subtracts, is unchecked, as are the density, the permittivity and the bonds.", "properties": {}}, "caveats": ["The barriers rest on the dipoles of the film's faces, which the potential and the assumed amount of hydrogen set, and the standard errors leave that out. The potential feels no long-range field, and nothing keeps a film unpolarised. So a stack's barriers are for the film's middle, between faces whose own can differ by 2 eV. An insulator that is grown on a sheet may meet it quite differently, and its screening of the sheet's gap isn't included.", "A stack has a gap if r²SCAN gives it over 0.3 eV at its one k-point. The others are averaged in, and the mean is unsound if they are the majority.", "By our own rule, a cell is partly crystallised if its cations' strongest Bragg peak is over half a perfect crystal's. Glassy ones have 0.15 to 0.4 of it, and some lie between.", "The hybrid's gaps of these glasses can miss those of real films by about 2 eV either way. Silica's is 9.9 eV against a measured 8.9 (Afanas'ev and Stesmans, 2000).", "The quick quench leaves defects in some films, such as molecules of water, or silicon with under four anions."], "this_stack": {"electron_barrier_ev": 2.207, "hole_barrier_ev": 1.92, "r2scan_gap_at_one_k_point_ev": 1.546}, "mean_of_all_stacks": {"electron_barrier_ev": 1.504, "hole_barrier_ev": 2.623, "percent_with_a_gap": 100.0}, "partly_crystallised": false, "strongest_bragg_peak_of_the_cations": 0.151, "closest_pair_across_without_hydrogen": {"atoms": "Se–O", "angstrom": 3.15}, "hydrogens_on_no_anion": 0, "oxygens_with_two_or_more_hydrogens": 0, "quench_ps": 14.4, "structure_from_learned_potential": {"lattice_angstrom": [[11.46, 0.0, 0.0], [-5.73, 9.924, 0.0], [0.0, 0.0, 26.356]], "sites_fractional": [["Mo", 0.1491, 0.6483, 0.0627], ["Se", 0.8158, 0.3152, 0.9999], ["Se", 0.8173, 0.3168, 0.1253], ["Mo", 0.3157, 0.9815, 0.063], ["Se", 0.9829, 0.6489, 0.9997], ["Se", 0.9836, 0.6512, 0.125], ["Mo", 0.1499, 0.1492, 0.0627], ["Se", 0.8158, 0.8156, 0.9999], ["Se", 0.8172, 0.816, 0.1255], ["Mo", 0.3167, 0.4824, 0.0629], ["Se", 0.9836, 0.1486, 0.9995], ["Se", 0.9836, 0.149, 0.1257], ["Mo", 0.4815, 0.8138, 0.0626], ["Se", 0.1497, 0.4817, 0.9998], ["Se", 0.1481, 0.4811, 0.1247], ["Mo", 0.4833, 0.3164, 0.0635], ["Se", 0.1509, 0.9832, 0.9997], ["Se", 0.1494, 0.9824, 0.1254], ["Mo", 0.6492, 0.6494, 0.0631], ["Se", 0.3174, 0.3159, 0.0003], ["Se", 0.316, 0.3155, 0.1257], ["Mo", 0.8178, 0.9827, 0.0628], ["Se", 0.4828, 0.6486, 0.9998], ["Se", 0.4823, 0.6488, 0.126], ["Mo", 0.6499, 0.1487, 0.063], ["Se", 0.3145, 0.8144, 0.0005], ["Se", 0.3155, 0.8143, 0.1252], ["Mo", 0.8167, 0.4831, 0.0629], ["Se", 0.4833, 0.1496, 0.0008], ["Se", 0.4823, 0.148, 0.1258], ["Mo", 0.9835, 0.8168, 0.0623], ["Se", 0.6495, 0.4826, 0.0004], ["Se", 0.6507, 0.4837, 0.126], ["Mo", 0.9828, 0.3143, 0.0625], ["Se", 0.6502, 0.9823, 0.0004], ["Se", 0.649, 0.9798, 0.1248], ["N", 0.076, 0.8839, 0.7225], ["Al", 0.4611, 0.903, 0.3654], ["N", 0.846, 0.9585, 0.4369], ["N", 0.8438, 0.576, 0.7098], ["O", 0.2575, 0.0165, 0.3312], ["N", 0.6254, 0.9876, 0.3972], ["Al", 0.7982, 0.5447, 0.2766], ["N", 0.5643, 0.545, 0.727], ["O", 0.4402, 0.8374, 0.7947], ["O", 0.6297, 0.9543, 0.5944], ["Al", 0.7454, 0.586, 0.5132], ["Al", 0.4695, 0.5643, 0.5653], ["Al", 0.9982, 0.9869, 0.7456], ["Al", 0.1941, 0.8543, 0.7582], ["Al", 0.2987, 0.1258, 0.585], ["Al", 0.6699, 0.441, 0.7134], ["Al", 0.6411, 0.4929, 0.606], ["O", 0.3061, 0.8397, 0.7113], ["Al", 0.1678, 0.2441, 0.6598], ["O", 0.3274, 0.5914, 0.7223], ["Al", 0.0123, 0.5536, 0.7983], ["Al", 0.1748, 0.0889, 0.4843], ["O", 0.4284, 0.5857, 0.3018], ["O", 0.6583, 0.4779, 0.3945], ["N", 0.7082, 0.3608, 0.301], ["O", 0.9, 0.1272, 0.5789], ["O", 0.3267, 0.5518, 0.6165], ["Al", 0.6275, 0.799, 0.4989], ["N", 0.4031, 0.2016, 0.2627], ["O", 0.6399, 0.9603, 0.5038], ["O", 0.1712, 0.4544, 0.347], ["Al", 0.7866, 0.7509, 0.5935], ["O", 0.9642, 0.4866, 0.4655], ["Al", 0.5429, 0.2862, 0.5099], ["N", 0.2114, 0.5199, 0.4492], ["Al", 0.9691, 0.5352, 0.6833], ["N", 0.8638, 0.6913, 0.4524], ["O", 0.5617, 0.47, 0.5427], ["Al", 0.2168, 0.6323, 0.6074], ["Al", 0.634, 0.989, 0.2768], ["O", 0.1191, 0.7606, 0.3975], ["Al", 0.5348, 0.0096, 0.4586], ["Al", 0.5432, 0.3583, 0.2949], ["O", 0.6998, 0.3096, 0.7416], ["O", 0.0899, 0.6316, 0.6401], ["O", 0.1535, 0.0026, 0.4301], ["Al", 0.0524, 0.5161, 0.2575], ["O", 0.436, 0.2732, 0.7586], ["O", 0.4002, 0.4712, 0.4235], ["O", 0.291, 0.2032, 0.8499], ["O", 0.0137, 0.9959, 0.5156], ["O", 0.1351, 0.2233, 0.4678], ["Al", 0.2591, 0.8669, 0.5323], ["Al", 0.7835, 0.3158, 0.472], ["N", 0.4521, 0.9414, 0.896], ["O", 0.4786, 0.207, 0.5737], ["Al", 0.481, 0.3771, 0.41], ["Al", 0.4384, 0.5668, 0.6714], ["O", 0.2178, 0.5442, 0.2428], ["O", 0.046, 0.0755, 0.7995], ["O", 0.4817, 0.7103, 0.5375], ["O", 0.141, 0.2037, 0.309], ["Al", 0.4466, 0.9649, 0.8297], ["O", 0.8304, 0.8228, 0.7452], ["O", 0.6858, 0.129, 0.2301], ["O", 0.3068, 0.982, 0.8009], ["O", 0.2737, 0.9233, 0.2268], ["O", 0.1324, 0.4997, 0.559], ["O", 0.7891, 0.115, 0.6792], ["O", 0.2493, 0.019, 0.5301], ["O", 0.8836, 0.36, 0.6701], ["Al", 0.1554, 0.2328, 0.8222], ["Al", 0.2871, 0.6008, 0.3115], ["O", 0.0563, 0.2801, 0.8573], ["Al", 0.8916, 0.2397, 0.6282], ["O", 0.6043, 0.1719, 0.4878], ["O", 0.5191, 0.0521, 0.6555], ["O", 0.8033, 0.6018, 0.5798], ["N", 0.5677, 0.813, 0.6975], ["O", 0.641, 0.8445, 0.2744], ["O", 0.2517, 0.0081, 0.6369], ["Al", 0.0383, 0.6592, 0.3442], ["Al", 0.6917, 0.8689, 0.401], ["Al", 0.3853, 0.6212, 0.4162], ["O", 0.0044, 0.3082, 0.7531], ["Al", 0.9511, 0.1446, 0.4481], ["O", 0.3932, 0.9707, 0.4083], ["O", 0.9682, 0.3408, 0.2774], ["O", 0.1517, 0.6561, 0.3003], ["O", 0.0401, 0.7195, 0.7943], ["Al", 0.0629, 0.4345, 0.4018], ["O", 0.4732, 0.9643, 0.3013], ["O", 0.4268, 0.3066, 0.3487], ["O", 0.8749, 0.3984, 0.8252], ["O", 0.1293, 0.717, 0.5026], ["Al", 0.702, 0.2631, 0.8039], ["O", 0.7534, 0.1281, 0.3142], ["Al", 0.36, 0.0201, 0.2779], ["Al", 0.3422, 0.9206, 0.6504], ["Al", 0.8884, 0.8598, 0.4787], ["O", 0.551, 0.7405, 0.4391], ["N", 0.9598, 0.2436, 0.3895], ["Al", 0.751, 0.0982, 0.5453], ["N", 0.9374, 0.8966, 0.6173], ["O", 0.8549, 0.2071, 0.4886], ["Al", 0.9999, 0.0486, 0.5779], ["Al", 0.1723, 0.4691, 0.7553], ["Al", 0.0565, 0.2856, 0.3264], ["N", 0.1841, 0.1952, 0.5926], ["Al", 0.1206, 0.5525, 0.4991], ["Al", 0.3904, 0.1605, 0.8065], ["O", 0.4071, 0.8996, 0.502], ["O", 0.7743, 0.1618, 0.7904], ["O", 0.5389, 0.16, 0.8289], ["Al", 0.8318, 0.249, 0.7245], ["Al", 0.5993, 0.6828, 0.2982], ["Al", 0.633, 0.9729, 0.6608], ["O", 0.0779, 0.3235, 0.6363], ["Al", 0.5992, 0.2104, 0.6202], ["O", 0.9185, 0.5351, 0.238], ["O", 0.743, 0.2223, 0.5882], ["O", 0.2563, 0.3736, 0.7813], ["O", 0.3711, 0.7228, 0.3665], ["O", 0.3178, 0.4314, 0.5332], ["O", 0.621, 0.3645, 0.6491], ["O", 0.4221, 0.2698, 0.464], ["Al", 0.2316, 0.9425, 0.3936], ["N", 0.5917, 0.6189, 0.6232], ["Al", 0.0797, 0.9501, 0.6592], ["O", 0.3256, 0.3736, 0.682], ["N", 0.8734, 0.6403, 0.3345], ["Al", 0.3982, 0.3972, 0.7445], ["O", 0.1538, 0.536, 0.8198], ["O", 0.0716, 0.5485, 0.7371], ["Al", 0.6628, 0.7318, 0.7207], ["Al", 0.1939, 0.3877, 0.5823], ["Al", 0.4829, 0.8609, 0.5563], ["Al", 0.7776, 0.6588, 0.3864], ["O", 0.7176, 0.417, 0.4983], ["Al", 0.788, 0.268, 0.2749], ["O", 0.0729, 0.0941, 0.6919], ["O", 0.6356, 0.5424, 0.2754], ["Al", 0.7697, 0.1567, 0.3801], ["Al", 0.2763, 0.1821, 0.3158], ["Al", 0.0098, 0.6693, 0.451], ["Al", 0.4134, 0.7712, 0.7348], ["Al", 0.9256, 0.7293, 0.7432], ["O", 0.9631, 0.4947, 0.3709], ["Al", 0.7791, 0.4298, 0.366], ["O", 0.6909, 0.7395, 0.3597], ["O", 0.7421, 0.2871, 0.4047], ["N", 0.3228, 0.8176, 0.5923], ["Al", 0.9372, 0.2725, 0.816], ["N", 0.7476, 0.7586, 0.5249], ["Al", 0.2661, 0.3952, 0.4696], ["H", 0.3846, 0.2056, 0.2252], ["H", 0.2449, 0.4885, 0.2249], ["H", 0.2355, 0.8275, 0.2293], ["H", 0.6764, 0.1258, 0.1936], ["H", 0.501, 0.0178, 0.9207], ["H", 0.4457, 0.8564, 0.9098], ["H", 0.2569, 0.1439, 0.879], ["H", 0.1515, 0.4818, 0.8486]]}, "structure_after_r2scan": {"lattice_angstrom": [[11.46, 0.0, 0.0], [-5.73, 9.924, 0.0], [0.0, 0.0, 26.356]], "sites_fractional": [["Mo", 0.1288, 0.6242, 0.0599], ["Se", 0.7955, 0.2911, 0.9969], ["Se", 0.7981, 0.2941, 0.1226], ["Mo", 0.296, 0.9574, 0.0604], ["Se", 0.9628, 0.6251, 0.9965], ["Se", 0.9632, 0.6263, 0.1226], ["Mo", 0.1294, 0.1246, 0.0604], ["Se", 0.7956, 0.7915, 0.9973], ["Se", 0.7973, 0.7911, 0.1237], ["Mo", 0.2961, 0.458, 0.0603], ["Se", 0.9627, 0.1235, 0.997], ["Se", 0.9634, 0.1251, 0.1237], ["Mo", 0.4613, 0.7901, 0.0604], ["Se", 0.1295, 0.4575, 0.9967], ["Se", 0.1278, 0.4569, 0.1226], ["Mo", 0.4633, 0.292, 0.061], ["Se", 0.1305, 0.9589, 0.9969], ["Se", 0.1292, 0.9576, 0.1233], ["Mo", 0.6294, 0.6249, 0.0607], ["Se", 0.2967, 0.2913, 0.9975], ["Se", 0.2956, 0.2915, 0.1237], ["Mo", 0.7974, 0.958, 0.0609], ["Se", 0.4626, 0.6245, 0.9973], ["Se", 0.4622, 0.6243, 0.1237], ["Mo", 0.6294, 0.1251, 0.0606], ["Se", 0.2952, 0.7908, 0.9971], ["Se", 0.2947, 0.7898, 0.1233], ["Mo", 0.7965, 0.4592, 0.0598], ["Se", 0.4625, 0.1257, 0.9979], ["Se", 0.462, 0.1239, 0.1238], ["Mo", 0.9631, 0.792, 0.0597], ["Se", 0.6287, 0.4582, 0.9974], ["Se", 0.6308, 0.4589, 0.1239], ["Mo", 0.9626, 0.2902, 0.0597], ["Se", 0.631, 0.9578, 0.9985], ["Se", 0.6286, 0.9562, 0.1233], ["N", 0.0824, 0.8904, 0.7236], ["Al", 0.4647, 0.908, 0.3659], ["N", 0.8499, 0.9634, 0.4368], ["N", 0.8505, 0.5845, 0.7101], ["O", 0.262, 0.0207, 0.331], ["N", 0.6297, 0.9936, 0.3977], ["Al", 0.8027, 0.5501, 0.2765], ["N", 0.5687, 0.5489, 0.7285], ["O", 0.4415, 0.8402, 0.7959], ["O", 0.6336, 0.9596, 0.5956], ["Al", 0.7501, 0.5916, 0.5132], ["Al", 0.4727, 0.5697, 0.566], ["Al", 0.0047, 0.993, 0.7466], ["Al", 0.1987, 0.8587, 0.7596], ["Al", 0.3041, 0.132, 0.5858], ["Al", 0.6772, 0.4501, 0.7133], ["Al", 0.6439, 0.4969, 0.6056], ["O", 0.3113, 0.8459, 0.7123], ["Al", 0.1718, 0.2492, 0.6606], ["O", 0.3323, 0.5969, 0.7228], ["Al", 0.0156, 0.559, 0.7992], ["Al", 0.1773, 0.0928, 0.485], ["O", 0.4316, 0.5901, 0.3013], ["O", 0.6627, 0.4831, 0.3946], ["N", 0.7126, 0.3664, 0.3008], ["O", 0.9039, 0.1317, 0.5796], ["O", 0.3306, 0.5561, 0.6171], ["Al", 0.6311, 0.8042, 0.4995], ["N", 0.4088, 0.2071, 0.2625], ["O", 0.6435, 0.9655, 0.5049], ["O", 0.1746, 0.4588, 0.3466], ["Al", 0.7906, 0.7553, 0.594], ["O", 0.9695, 0.4924, 0.4656], ["Al", 0.5488, 0.295, 0.5104], ["N", 0.2162, 0.5248, 0.4493], ["Al", 0.9744, 0.5414, 0.6841], ["N", 0.8677, 0.6971, 0.4527], ["O", 0.5655, 0.4726, 0.5421], ["Al", 0.2215, 0.6368, 0.6082], ["Al", 0.6374, 0.9933, 0.2773], ["O", 0.123, 0.7664, 0.3978], ["Al", 0.5391, 0.0157, 0.4593], ["Al", 0.548, 0.3638, 0.2951], ["O", 0.7029, 0.3166, 0.7422], ["O", 0.0938, 0.6355, 0.6403], ["O", 0.16, 0.0103, 0.4302], ["Al", 0.0561, 0.5208, 0.2581], ["O", 0.4292, 0.2708, 0.7606], ["O", 0.4048, 0.4766, 0.4234], ["O", 0.2966, 0.2118, 0.8528], ["O", 0.0168, 0.0004, 0.5161], ["O", 0.1395, 0.2283, 0.4686], ["Al", 0.263, 0.8724, 0.5334], ["Al", 0.7881, 0.3212, 0.4721], ["N", 0.4615, 0.9449, 0.8975], ["O", 0.484, 0.2131, 0.5743], ["Al", 0.4859, 0.3827, 0.41], ["Al", 0.4431, 0.5696, 0.6719], ["O", 0.2203, 0.5489, 0.2419], ["O", 0.0552, 0.0826, 0.8003], ["O", 0.4851, 0.7161, 0.538], ["O", 0.1461, 0.2091, 0.3083], ["Al", 0.4497, 0.9689, 0.8308], ["O", 0.8359, 0.8283, 0.7479], ["O", 0.6867, 0.1315, 0.2304], ["O", 0.3086, 0.9841, 0.8038], ["O", 0.2833, 0.9299, 0.2259], ["O", 0.1372, 0.5049, 0.5593], ["O", 0.7938, 0.1211, 0.68], ["O", 0.2532, 0.0251, 0.5308], ["O", 0.8882, 0.3661, 0.6711], ["Al", 0.161, 0.24, 0.8237], ["Al", 0.2907, 0.6056, 0.3114], ["O", 0.0585, 0.2838, 0.8585], ["Al", 0.8961, 0.2459, 0.6289], ["O", 0.6092, 0.1786, 0.488], ["O", 0.5241, 0.0585, 0.6565], ["O", 0.8062, 0.6065, 0.5799], ["N", 0.5747, 0.8194, 0.6996], ["O", 0.6442, 0.8486, 0.2743], ["O", 0.2564, 0.0138, 0.6375], ["Al", 0.0427, 0.6646, 0.3445], ["Al", 0.6955, 0.8739, 0.4011], ["Al", 0.3892, 0.6261, 0.4165], ["O", 0.0081, 0.3152, 0.7545], ["Al", 0.9552, 0.1492, 0.4481], ["O", 0.3964, 0.9747, 0.409], ["O", 0.9713, 0.3451, 0.2772], ["O", 0.1563, 0.6613, 0.3006], ["O", 0.0437, 0.7247, 0.7956], ["Al", 0.0673, 0.4391, 0.402], ["O", 0.4776, 0.9695, 0.302], ["O", 0.4311, 0.3108, 0.3489], ["O", 0.8774, 0.4044, 0.8259], ["O", 0.1342, 0.7234, 0.5028], ["Al", 0.704, 0.269, 0.8045], ["O", 0.7584, 0.1326, 0.3141], ["Al", 0.3655, 0.0257, 0.2779], ["Al", 0.3471, 0.927, 0.6514], ["Al", 0.8912, 0.8647, 0.479], ["O", 0.5548, 0.7457, 0.4395], ["N", 0.9649, 0.2479, 0.3894], ["Al", 0.7558, 0.104, 0.5459], ["N", 0.9427, 0.9004, 0.6175], ["O", 0.8589, 0.2118, 0.4888], ["Al", 0.004, 0.0533, 0.5786], ["Al", 0.1774, 0.476, 0.7563], ["Al", 0.0602, 0.2896, 0.3262], ["N", 0.1888, 0.2011, 0.593], ["Al", 0.1255, 0.5584, 0.4994], ["Al", 0.3904, 0.1625, 0.8092], ["O", 0.4115, 0.9071, 0.5031], ["O", 0.7772, 0.1682, 0.7909], ["O", 0.5418, 0.164, 0.8302], ["Al", 0.8359, 0.2549, 0.7253], ["Al", 0.6028, 0.6869, 0.2982], ["Al", 0.6381, 0.9778, 0.6621], ["O", 0.0818, 0.3283, 0.6368], ["Al", 0.6044, 0.2163, 0.6211], ["O", 0.9237, 0.5414, 0.2378], ["O", 0.7479, 0.2284, 0.5888], ["O", 0.2606, 0.3813, 0.7827], ["O", 0.3753, 0.7274, 0.3666], ["O", 0.3224, 0.4367, 0.5336], ["O", 0.627, 0.3711, 0.6493], ["O", 0.428, 0.2769, 0.4641], ["Al", 0.2356, 0.9478, 0.3938], ["N", 0.5927, 0.621, 0.6231], ["Al", 0.084, 0.9543, 0.66], ["O", 0.3297, 0.3781, 0.6829], ["N", 0.8768, 0.6432, 0.335], ["Al", 0.4014, 0.4005, 0.7457], ["O", 0.1569, 0.5414, 0.8209], ["O", 0.0769, 0.5556, 0.7381], ["Al", 0.6669, 0.7367, 0.7242], ["Al", 0.1978, 0.3918, 0.5826], ["Al", 0.4879, 0.8676, 0.5569], ["Al", 0.7819, 0.6644, 0.3866], ["O", 0.724, 0.4235, 0.4984], ["Al", 0.7909, 0.2719, 0.2748], ["O", 0.0763, 0.0986, 0.6922], ["O", 0.6396, 0.5474, 0.2754], ["Al", 0.7748, 0.1622, 0.3802], ["Al", 0.2809, 0.1867, 0.3157], ["Al", 0.014, 0.6751, 0.4514], ["Al", 0.4183, 0.7762, 0.7357], ["Al", 0.9317, 0.736, 0.7446], ["O", 0.969, 0.5003, 0.3709], ["Al", 0.785, 0.4365, 0.366], ["O", 0.6939, 0.7438, 0.3598], ["O", 0.7482, 0.2932, 0.4045], ["N", 0.3275, 0.8231, 0.5933], ["Al", 0.94, 0.2783, 0.8173], ["N", 0.7511, 0.7632, 0.5252], ["Al", 0.2713, 0.3999, 0.4699], ["H", 0.3904, 0.211, 0.225], ["H", 0.2453, 0.4905, 0.2249], ["H", 0.241, 0.8339, 0.2297], ["H", 0.659, 0.1308, 0.1959], ["H", 0.5309, 0.0248, 0.9174], ["H", 0.4684, 0.8633, 0.9074], ["H", 0.2689, 0.1636, 0.8845], ["H", 0.1571, 0.4906, 0.8503]]}, "definitions": "The barrier for holes is the channel's valence edge less the insulator's, and that for electrons is the insulator's conduction edge less the channel's. By our own rule, the glass's valence edge passes over one filled level for every 20 anions, which in oxides usually puts it 0.2 to 0.7 eV under the highest, and with nitrogen can put it further. Its conduction edge passes over up to as many empty levels that are spread over fewer than ten atoms.", "run_times": ["r²SCAN and HSE06 on the channel in our DFT code, 2 runs (3 to 12 atoms): 10 to 58 s each on 16 vCPUs (AMD EPYC).", "melt, quench and vibrations of the glass with PET-MAD, 6 runs (130 atoms): 1,934 to 3,005 s each on 4 vCPUs (AMD EPYC).", "r²SCAN relaxation of the glass in our DFT code, 6 runs (130 atoms): 76 to 394 s each on 16 vCPUs (AMD EPYC, Intel Xeon).", "levels of the glass in our DFT code, once with HSE06 and twice with dielectric-dependent PBE0, 6 runs (130 atoms): 138 to 437 s each on 16 vCPUs (AMD EPYC, Intel Xeon).", "melt and quench of the film with PET-MAD, 16 runs (163 atoms): 1,079 to 4,240 s each on 4 vCPUs (AMD EPYC, Intel Xeon).", "relaxation of the sheet on the film with PET-MAD and D3, 16 runs (199 atoms): 405 to 854 s each on 4 vCPUs (AMD EPYC, Intel Xeon).", "r²SCAN+rVV10 relaxation of the stack in our DFT code, 16 runs (199 atoms): 70 to 123 s each on 16 vCPUs (AMD EPYC)."]}